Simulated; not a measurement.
{"formula": "Sr2BiInS5", "space_group": "Cmc2_1", "property": "infrared spectrum", "method": {"name": "r²SCAN+rVV10, from the harmonic vibrations at Γ and the Born charges, with the response to a field in r²SCAN", "program": "dft", "known_error": "In our tests of r²SCAN on 200 measured infrared and Raman lines of 41 crystals, half of the frequencies were within 1.6% and nine in ten within 7%, soft ones worst, but no intensity was compared with a measurement."}, "notes": ["By symmetry, the optical modes are 9A2, seen in Raman spectra alone; and 17A1 + 8B1 + 17B2, seen in both Raman and infrared spectra.", "Only a few kinds of bond are examined in naming a mode's motion, so it may also stretch others.", "The lines are at their harmonic, transverse frequencies. Stability away from Γ wasn't calculated. Intensities are areas, averaged over directions and for a mole of the formula as it's written. A relative one has the largest as 100, and is null where symmetry forbids the line. Brackets give the direction of the field that is absorbed. Only the main shares of the kinetic energy are given.", "r²SCAN can greatly overstate the polar distortion of a salt of Pb or Bi, and the frequencies and the static permittivity may then be well off.", "The values leave out spin–orbit coupling.", "The remaining notes are on the crystal's structure and ground state.", "Without spin–orbit coupling, the gap in r²SCAN+rVV10 of a compound of Pb, Bi or Po can be far wider than the real one, as it is in PbTe and Bi₂Te₃.", "With spin–orbit coupling a gap in r²SCAN+rVV10 is usually too narrow, so it needn't be nearer the real one than the gap without."], "values": {"infrared_active_lines": 42, "strongest_line_cm-1": 103, "its_intensity_km_per_mol": 669, "total_intensity_km_per_mol": 4137, "highest_polar_longitudinal_frequency_cm-1": 365, "lines": [{"frequency_cm-1": 42, "symmetry": "A2", "relative_intensity": null, "raman_active": true, "kinetic_energy": "Bi 84%"}, {"frequency_cm-1": 44, "symmetry": "A1 (∥ c)", "relative_intensity": 1, "raman_active": true, "kinetic_energy": "Bi 44%, In 26%, S 19%"}, {"frequency_cm-1": 57, "symmetry": "B2 (∥ b)", "relative_intensity": 0, "raman_active": true, "kinetic_energy": "Bi 68%, Sr 21%"}, {"frequency_cm-1": 59, "symmetry": "B1 (∥ a)", "relative_intensity": 19, "raman_active": true, "kinetic_energy": "Bi 67%, Sr 15%"}, {"frequency_cm-1": 59, "symmetry": "A1 (∥ c)", "relative_intensity": 0, "raman_active": true, "kinetic_energy": "In 44%, Sr 28%, S 18%"}, {"frequency_cm-1": 68, "symmetry": "A1 (∥ c)", "relative_intensity": 0, "raman_active": true, "kinetic_energy": "Sr 57%, S 15%"}, {"frequency_cm-1": 71, "symmetry": "A2", "relative_intensity": null, "raman_active": true, "kinetic_energy": "Sr 56%, In 29%"}, {"frequency_cm-1": 72, "symmetry": "A2", "relative_intensity": null, "raman_active": true, "kinetic_energy": "In 45%, Sr 28%, S 15%"}, {"frequency_cm-1": 73, "symmetry": "B2 (∥ b)", "relative_intensity": 0, "raman_active": true, "kinetic_energy": "Sr 57%, In 27%"}, {"frequency_cm-1": 73, "symmetry": "B1 (∥ a)", "relative_intensity": 0, "raman_active": true, "kinetic_energy": "In 52%, Sr 33%, S 15%"}, {"frequency_cm-1": 80, "symmetry": "A2", "relative_intensity": null, "raman_active": true, "kinetic_energy": "Sr 84%, S 15%"}, {"frequency_cm-1": 85, "symmetry": "B2 (∥ b)", "relative_intensity": 4, "raman_active": true, "kinetic_energy": "In 53%, S 26%"}, {"frequency_cm-1": 89, "symmetry": "A1 (∥ c)", "relative_intensity": 10, "raman_active": true, "kinetic_energy": "Sr 35%, S 25%, Bi 24%"}, {"frequency_cm-1": 90, "symmetry": "B2 (∥ b)", "relative_intensity": 5, "raman_active": true, "kinetic_energy": "In 37%, Sr 36%"}, {"frequency_cm-1": 92, "symmetry": "B1 (∥ a)", "relative_intensity": 19, "raman_active": true, "kinetic_energy": "Sr 86%"}, {"frequency_cm-1": 93, "symmetry": "A1 (∥ c)", "relative_intensity": 11, "raman_active": true, "kinetic_energy": "Sr 43%, Bi 24%, In 18%"}, {"frequency_cm-1": 98, "symmetry": "B2 (∥ b)", "relative_intensity": 2, "raman_active": true, "kinetic_energy": "Sr 56%, Bi 18%"}, {"frequency_cm-1": 103, "symmetry": "B1 (∥ a)", "relative_intensity": 100, "raman_active": true, "kinetic_energy": "S 82%, Sr 15%"}, {"frequency_cm-1": 106, "symmetry": "B2 (∥ b)", "relative_intensity": 4, "raman_active": true, "kinetic_energy": "Sr 69%, Bi 16%"}, {"frequency_cm-1": 118, "symmetry": "A1 (∥ c)", "relative_intensity": 0, "raman_active": true, "kinetic_energy": "Sr 70%"}, {"frequency_cm-1": 124, "symmetry": "A1 (∥ c)", "relative_intensity": 6, "raman_active": true, "kinetic_energy": "Sr 74%, S 24%"}, {"frequency_cm-1": 133, "symmetry": "A2", "relative_intensity": null, "raman_active": true, "kinetic_energy": "S 94%"}, {"frequency_cm-1": 138, "symmetry": "B2 (∥ b)", "relative_intensity": 11, "raman_active": true, "kinetic_energy": "Sr 63%, S 24%"}, {"frequency_cm-1": 148, "symmetry": "A1 (∥ c)", "relative_intensity": 0, "raman_active": true, "kinetic_energy": "S 66%, Sr 17%"}, {"frequency_cm-1": 150, "symmetry": "B2 (∥ b)", "relative_intensity": 77, "raman_active": true, "kinetic_energy": "S 60%, Sr 28%"}, {"frequency_cm-1": 158, "symmetry": "B1 (∥ a)", "relative_intensity": 0, "raman_active": true, "kinetic_energy": "S 98%"}, {"frequency_cm-1": 163, "symmetry": "A2", "relative_intensity": null, "raman_active": true, "kinetic_energy": "S 87%"}, {"frequency_cm-1": 169, "symmetry": "A1 (∥ c)", "relative_intensity": 3, "raman_active": true, "kinetic_energy": "S 72%, Bi 15%"}, {"frequency_cm-1": 172, "symmetry": "B2 (∥ b)", "relative_intensity": 37, "raman_active": true, "kinetic_energy": "S 87%"}, {"frequency_cm-1": 172, "symmetry": "A2", "relative_intensity": null, "raman_active": true, "kinetic_energy": "S 86%"}, {"frequency_cm-1": 174, "symmetry": "B1 (∥ a)", "relative_intensity": 71, "raman_active": true, "kinetic_energy": "S 77%, Sr 22%"}, {"frequency_cm-1": 175, "symmetry": "A1 (∥ c)", "relative_intensity": 41, "raman_active": true, "kinetic_energy": "S 83%"}, {"frequency_cm-1": 181, "symmetry": "B2 (∥ b)", "relative_intensity": 0, "raman_active": true, "kinetic_energy": "S 95%"}, {"frequency_cm-1": 193, "symmetry": "A1 (∥ c)", "relative_intensity": 36, "raman_active": true, "kinetic_energy": "S 86%"}, {"frequency_cm-1": 205, "symmetry": "B2 (∥ b)", "relative_intensity": 39, "raman_active": true, "kinetic_energy": "S 88%"}, {"frequency_cm-1": 218, "symmetry": "A2", "relative_intensity": null, "raman_active": true, "kinetic_energy": "S 98%"}, {"frequency_cm-1": 226, "symmetry": "B1 (∥ a)", "relative_intensity": 14, "raman_active": true, "kinetic_energy": "S 99%"}, {"frequency_cm-1": 228, "symmetry": "B2 (∥ b)", "relative_intensity": 0, "raman_active": true, "kinetic_energy": "S 89%"}, {"frequency_cm-1": 235, "symmetry": "A1 (∥ c)", "relative_intensity": 14, "raman_active": true, "kinetic_energy": "S 92%"}, {"frequency_cm-1": 250, "symmetry": "A1 (∥ c)", "relative_intensity": 2, "raman_active": true, "kinetic_energy": "S 96%"}, {"frequency_cm-1": 259, "symmetry": "B2 (∥ b)", "relative_intensity": 1, "raman_active": true, "kinetic_energy": "S 92%"}, {"frequency_cm-1": 270, "symmetry": "A1 (∥ c)", "relative_intensity": 0, "raman_active": true, "kinetic_energy": "S 89%", "motion": "stretches In–S"}, {"frequency_cm-1": 276, "symmetry": "B2 (∥ b)", "relative_intensity": 2, "raman_active": true, "kinetic_energy": "S 94%"}, {"frequency_cm-1": 278, "symmetry": "A1 (∥ c)", "relative_intensity": 10, "raman_active": true, "kinetic_energy": "S 85%"}, {"frequency_cm-1": 280, "symmetry": "B2 (∥ b)", "relative_intensity": 22, "raman_active": true, "kinetic_energy": "S 88%"}, {"frequency_cm-1": 288, "symmetry": "A1 (∥ c)", "relative_intensity": 6, "raman_active": true, "kinetic_energy": "S 91%"}, {"frequency_cm-1": 288, "symmetry": "B2 (∥ b)", "relative_intensity": 0, "raman_active": true, "kinetic_energy": "S 93%"}, {"frequency_cm-1": 307, "symmetry": "B1 (∥ a)", "relative_intensity": 31, "raman_active": true, "kinetic_energy": "S 83%, In 17%", "motion": "stretches In–S"}, {"frequency_cm-1": 308, "symmetry": "A2", "relative_intensity": null, "raman_active": true, "kinetic_energy": "S 84%, In 16%", "motion": "stretches In–S"}, {"frequency_cm-1": 344, "symmetry": "A1 (∥ c)", "relative_intensity": 18, "raman_active": true, "kinetic_energy": "S 84%, In 16%", "motion": "stretches In–S"}, {"frequency_cm-1": 363, "symmetry": "B2 (∥ b)", "relative_intensity": 3, "raman_active": true, "kinetic_energy": "S 79%, In 21%", "motion": "stretches In–S"}]}, "structure": {"cell": {"a": 4.061, "b": 17.787, "c": 12.425}, "sites": [["Sr", "4a", 0, 0.1101, 0], ["Sr", "4a", 0, 0.1293, 0.3717], ["Bi", "4a", 0, 0.2174, 0.6603], ["In", "4a", 0, 0.4477, 0.2382], ["S", "4a", 0, 0.0448, 0.6244], ["S", "4a", 0, 0.2817, 0.0093], ["S", "4a", 0, 0.316, 0.3207], ["S", "4a", 0, 0.3634, 0.6824], ["S", "4a", 0, 0.4933, 0.9127]], "relaxed_in": "r²SCAN+rVV10", "starting_structure": "a calculated one from the Alexandria database"}, "ground_state": {"method": "r²SCAN+rVV10", "program": "dft", "energy_above_hull_meV_per_atom": 0, "magnetic_order": "none"}, "notes_on_the_results": {"notes": ["The Born charges, as means over directions and each element's atoms, are 2.69 for Sr, 4.32 for Bi, 2.88 for In and −2.52 for S. A line's dipole needn't follow from the mean Born charges, since their principal values run from 3.03 to 6.01 for Bi, from 2.30 to 3.41 for In and from −4.19 to −1.44 for S."]}, "run_times": {"this_property": ["r²SCAN+rVV10 finite-difference Γ-point phonons with their ground state (18 atoms, 40 k-points): 3.0 min on 16 vCPUs (Intel Xeon).", "r²SCAN DFPT permittivity and Born charges with their ground state (18 atoms, 40 k-points, further k-points of its own for the field's response): 53 s on 16 vCPUs (Intel Xeon).", "Together these used 63 vCPU-minutes."]}}